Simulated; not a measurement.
{"formula": "InI", "space_group": "Cmcm", "property": "relaxed structure and ground state", "method": {"name": "PBE0", "program": "dft", "in_general": "The crystal is relaxed with density functional theory in a plane-wave PAW code, using PBE0, a hybrid functional with a quarter of exact exchange, with spin. DFT starts from a learned potential's guess (PET-MAD or PET-OMat) where that lies near the starting structure, and from the starting structure too where the guess goes far. A few collinear magnetic orders are tried wherever a moment survives, and the relaxation keeps the starting symmetry unless such an order lowers it. All this is at 0 K, for perfectly ordered crystals, without zero-point energy, spin–orbit coupling, a Hubbard U or long-range dispersion forces. Here r²SCAN relaxes each crystal first and searches its magnetic orders. PBE0 then relaxes it again on a coarser k-mesh, and its energy is corrected to the usual mesh by the change that r²SCAN shows between the two. In HSE06, where we tested it, that leaves an error of about 2 meV per atom in an insulator, and up to 20 in a metal. Where both functionals give a crystal no moments and a gap of over 0.15 eV, and r²SCAN shows that the coarser mesh displaces its structure, that is corrected in the same way.", "caveats": ["Spin–orbit coupling, which is left out, may narrow this gap. In our tests on 207 iodides, pooled over methods from PBE and r²SCAN to hybrids and G₀W₀, it took 0.2 eV off the gap in the median, and up to 0.5."]}, "values": {"volume_Å3_per_atom": 38.55, "density_g_per_cm3": 5.21, "formation_energy_eV_per_atom": -0.547, "band_gap_eV": 2.43, "least_direct_gap_eV": 2.43, "magnetic_order": "none"}, "structure": {"cell": {"a": 4.854, "b": 12.958, "c": 4.904}, "sites": [["In", "4c", 0, 0.1056, 0.25], ["I", "4c", 0, 0.3551, 0.25]], "relaxed_in": "PBE0", "starting_structure": "a measured one from the Crystallography Open Database", "before_relaxation": {"space_group": "Cmcm", "cell": {"a": 4.763, "b": 12.781, "c": 4.909}, "sites": [["In", "4c", 0, 0.1014, 0.25], ["I", "4c", 0, 0.3557, 0.25]]}}, "measured": ["Measured at an unlisted temperature: a = 4.763 Å, b = 12.781 Å and c = 4.909 Å (Meyer and Staffel, Zeitschrift für anorganische und allgemeine Chemie 574, 114, 1989; COD 1541230). The relaxed volume is 3.2% larger. In the measured cell, the relaxed fractional coordinates put every atom within 0.06 Å of its measured place."], "notes_on_the_results": {"notes": ["Relaxed InI: space group Cmcm, 4 atoms in the primitive cell, 38.55 Å³ per atom, 5.21 g/cm³", "Neighbours: In has 5 I (1 at 3.23 and 4 at 3.49 Å) and 2 In at 3.67 Å [2 more I at 4.05 Å]. I has 5 In (1 at 3.23 and 4 at 3.49 Å).", "Formation energy: −0.547 eV per atom, from tetragonal In (space group I4/mmm) and solid I₂ (space group Cmce).", "Magnetism: no moments.", "r²SCAN had relaxed the crystal to 37.83 Å³ per atom.", "Band gap (PBE0): 2.43 eV, direct, at a point near k = (0, 1, 0.34). Spin–orbit coupling, which is left out, may narrow this gap. In our tests on 207 iodides, pooled over methods from PBE and r²SCAN to hybrids and G₀W₀, it took 0.2 eV off the gap in the median, and up to 0.5. On this structure r²SCAN's gap is 1.68 eV, and direct. Here k is in the reciprocal axes of the conventional cell."]}, "run_times": {"this_calculation": ["r²SCAN single point, 5 runs (4 atoms): from 4 s (36 k-points) to 19 s (270 k-points) on 4 vCPUs (Intel Xeon), summing to 41 s.", "r²SCAN relaxation, 4 runs (4 atoms): from 20 s (36 k-points, 10 steps) to 3.1 min (270 k-points, 11 steps) on 4 vCPUs (Intel Xeon), summing to 5.2 min.", "PBE0 relaxation (4 atoms, 36 k-points, 7 steps): 65 s on 16 vCPUs (Intel Xeon).", "PBE0 single point (4 atoms, 36 k-points): 13 s on 16 vCPUs (Intel Xeon).", "r²SCAN single point with band energies, 3 runs (4 atoms, 75 k-points): from 4 s (bands at 16 k-points) to 12 s (bands at 97 k-points) on 4 vCPUs (Intel Xeon), summing to 22 s.", "PBE0 single point with band energies (4 atoms, 75 k-points, bands at 4 k-points): 89 s on 16 vCPUs (Intel Xeon).", "Together these used 69 vCPU-minutes."]}}